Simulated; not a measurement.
{"formula": "Ca2ZrIr3", "space_group": "P6_3/mmc", "property": "Mössbauer parameters", "of": {"nucleus": "193Ir"}, "method": {"name": "r²SCAN", "program": "dft", "known_error": "These runs use's own PAW data, which differ from the ground state's."}, "notes": ["Spin–orbit coupling is left out, which can move the gradients at and beside Ir. In our tests it moved some heavy elements' by next to nothing, and Bi's in Bi₂Se₃ by over half."], "values": {"sites": {"Ir": {"isomer_shift_mm_per_s": 1.38, "quadrupole_splitting_mm_per_s": 4.92, "Vzz_1e21_V_per_m2": 31.6, "asymmetry": 0.24, "Vzz_axis": "along c"}}}, "structure": {"cell": {"a": 5.716, "c": 8.215}, "sites": [["Ca", "4f", "1/3", "2/3", 0.0702], ["Zr", "2a", 0, 0, 0], ["Ir", "6h", 0.8232, 0.6464, 0.25]], "relaxed_in": "r²SCAN", "starting_structure": "a guess, made by putting other elements into another crystal's structure, and relaxing or resizing it with learned potentials"}, "ground_state": {"method": "r²SCAN", "program": "dft", "energy_above_hull_meV_per_atom": 0, "magnetic_order": "none"}, "notes_on_the_results": {"notes": ["The parameters are for atoms at rest. Velocities are for the γ ray of 73 keV. The splitting has the sign of eQVzz, for the ground level's tabulated quadrupole moment Q of +751 mb (Stone, IAEA, INDC(NDS)-0833, 2021).", "By Löwdin's projections in the DFT code, Ir's d orbitals hold 8.10 electrons, and dxy + dx²−y² − (dxz + dyz)/2 − dz² is −0.14, with z along the axis of Vzz. These counts move charge from anions to cations, so they compare only between sites with like neighbours, and to about 0.03 electron. A positive imbalance makes Vzz more positive, but uneven p orbitals, which aren't counted, often outweigh it.", "The isomer shift is against Ir metal, from the density at the nucleus by a straight line that is fitted to the measured shifts of 7 sites. So few sites make the known error itself unsure, and five of them are complex ions, which we calculated in salts of our own choice."]}, "run_times": {"this_property": ["r²SCAN single point with electric field gradients (12 atoms, 968 k-points): 63 s on 4 vCPUs (Intel Xeon).", "r²SCAN single point with electric field gradients on a coarser k-mesh as a check (12 atoms, 486 k-points): 37 s on 4 vCPUs (Intel Xeon).", "r²SCAN single point (12 atoms, 486 k-points): 27 s on 4 vCPUs (AMD EPYC).", "Together these used 8.5 vCPU-minutes."]}}